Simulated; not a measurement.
{"formula": "BaBi4Ti4O15", "space_group": "I4/mmm", "property": "elastic stiffness", "method": {"name": "r²SCAN, from the stresses under small strains with the atoms relaxed, at 0 K", "program": "dft", "known_error": "In our tests of r²SCAN on semiconductors and insulators without moments, the bulk modulus was typically 6% from the measured one (167 crystals), and the shear modulus 4%, mostly too high (57)."}, "notes": ["The values leave out spin–orbit coupling.", "The remaining notes are on the crystal's structure and ground state.", "With spin–orbit coupling a gap in r²SCAN is usually too narrow, so it needn't be nearer the real one than the gap without."], "caution": "Some of these results are doubtful; see the notes after them.", "structure": {"cell": {"a": 3.866, "c": 40.35}, "sites": [["Ba", "2a", 0, 0, 0], ["Bi", "4e", 0, 0, 0.1038], ["Bi", "4e", 0, 0, 0.2192], ["Ti", "4e", 0, 0, 0.3477], ["Ti", "4e", 0, 0, 0.449], ["O", "2b", 0, 0, 0.5], ["O", "4d", 0, 0.5, 0.25], ["O", "4e", 0, 0, 0.3038], ["O", "4e", 0, 0, 0.4017], ["O", "8g", 0, 0.5, 0.0515], ["O", "8g", 0, 0.5, 0.1429]], "relaxed_in": "r²SCAN", "starting_structure": "a calculated one from the Alexandria database"}, "values": {"bulk_modulus_GPa": null, "shear_modulus_GPa": null, "young_modulus_GPa": null, "poisson_ratio": null, "elastically_stable": null, "elastic_constants_GPa": null, "density_g_per_cm3": 7.74}, "measured": ["Measured on BaBi4Ti4O15 (bismuth layer structure): density 7.473 g/cm³ (theoretical (X-ray) density)."], "ground_state": {"method": "r²SCAN", "program": "dft", "energy_above_hull_meV_per_atom": 54, "magnetic_order": "none"}, "notes_on_the_results": {"notes": ["A strain of about 1% moves atoms by up to 0.43 Å, and that cell ends about 26 meV per atom below the relaxed crystal. So the crystal is unstable, or only a small barrier keeps it from a lower structure, and there are no reliable elastic constants. Atoms of the site Bi1, counting that element's sites in the structure's order, move furthest, one of them roughly along a, under the strain ε₂ = +1%, ε₅ = −1.5% (x along a and y in the plane of a and b).", "A linear fit to the stresses all the same gives, in GPa, C₁₁ = 285, C₁₂ = 104, C₁₃ = 99.6, C₃₃ = 179, C₄₄ = −41.8, C₆₆ = 99.3 (atoms relaxed under strains of about 1%, x along a and y in the plane of a and b). By those the crystal would be mechanically unstable, but such a fit can't show that it is. These numbers may be far off, and don't count as results.", "That fit includes the lower structure's stress, so its numbers aren't this crystal's.", "The remaining notes are on the crystal's structure and ground state.", "Without spin–orbit coupling, a wide gap in r²SCAN of an oxide of Bi is typically within about 10% of the measured edge of absorption."]}, "run_times": {"this_property": ["r²SCAN relaxation in a fixed cell for the elastic constants, 4 runs (24 atoms, 81 k-points): from 36 s (9 steps) to 62 s (12 steps) on 16 vCPUs (AMD EPYC), summing to 3.1 min."]}}